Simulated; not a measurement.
{"formula": "Y2Ir3PtAl4", "space_group": "P-4m2", "property": "relaxed structure and formation energy", "method": {"name": "r²SCAN", "program": "our DFT code", "known_error": "On alloys and other crystals with few anions or none in our tests, it missed measured formation enthalpies by 0.05 eV per atom and volumes by 1.5% on average. Its competing phases and elements may have used any of our builds. Put on one zero, their energies agreed within 0.13 meV per atom in nine of ten, but about one magnetic run in fifty ended in another state."}, "notes": ["A learned potential took the relaxation's first steps, and DFT finished it. No distortion of lower symmetry was looked for, except any that an order of spins or orbitals brings, so the crystal may be unstable against one.", "The values with spin–orbit coupling rest on a further run, with no atom moved. All the others leave it out. In our tests on six compounds, our DFT code and VASP differed by 0.01 eV per atom on average in the coupling's effect on the formation energy.", "The hull is built from a list of measured and predicted phases of these elements, in the same method. Most of those were relaxed by a learned potential and then loosely by DFT, which in a few left the potential's cell as it was.", "In our tests the cohesive energies of 22 transition metals missed by 0.4 eV per atom on average, and a compound carries its elements' errors in proportion.", "The states at the Fermi level are averaged over about 0.1 eV.", "A label such as Ir1 counts that element's sites, in the structure's order.", "The formation energy is relative to hcp Y (ferromagnetic in r²SCAN, unlike the real metal; the moments lower that metal by about 40 meV per Y atom), fcc Ir, fcc Pt and fcc Al.", "Our list of phases has no other structure of this formula, so none was compared."], "values": {"formation_energy_eV_per_atom": -1.035, "energy_above_hull_meV_per_atom": 56, "cohesive_energy_eV_per_atom": 6.0, "band_gap_eV": 0.0, "states_at_fermi_level_per_eV_per_atom": 0.45, "unenhanced_sommerfeld_coefficient_mJ_per_K2_per_mol_of_atoms": 1.06, "density_g_per_cm3": 9.84, "volume_Å3_per_atom": 17.85, "magnetic_order": "none", "formation_energy_with_spin_orbit_eV_per_atom": -1.02, "band_gap_with_spin_orbit_eV": 0.0, "states_at_fermi_level_with_spin_orbit_per_eV_per_atom": 0.47, "dimensions_of_bonding": 3, "is_polar": false, "nearest_neighbours_Å": {"Ir–Al": 2.46, "Pt–Al": 2.46, "Y–Ir": 3.18}, "neighbours": {"Y": "6 Ir (4 at 3.18 and 2 at 3.29 Å), 8 Al (4 at 3.18 and 4 at 3.35 Å) and 2 Pt at 3.29 Å", "Ir1": "4 Al at 2.46 Å, 4 Pt at 2.93 Å and 4 Y at 3.29 Å [distorted cuboctahedron]", "Ir2": "5 Al (1 at 2.46 and 4 at 2.51 Å) and 4 Y at 3.18 Å", "Pt": "4 Al at 2.46 Å, 4 Ir at 2.93 Å and 4 Y at 3.29 Å [distorted cuboctahedron]", "Al1 and Al2": "4 Ir at 2.51 Å, 4 Al at 2.93 Å and 4 Y at 3.35 Å [distorted cuboctahedron]", "Al3": "3 Ir at 2.46 Å, 2 Pt at 2.46 Å and 4 Y at 3.18 Å"}, "lowest_mixture_of_other_formulas": [{"formula": "IrAl", "space_group": "Pm-3m", "share_of_atoms": 0.4, "formation_energy_eV_per_atom": -1.037, "structure_is_from": "the Materials Project"}, {"formula": "YIrAl", "space_group": "Pnma", "share_of_atoms": 0.3, "formation_energy_eV_per_atom": -1.014, "structure_is_by_analogy": true}, {"formula": "YPtAl", "space_group": "Pnma", "share_of_atoms": 0.3, "formation_energy_eV_per_atom": -1.241, "structure_is_from": "the Materials Project"}], "energy_above_that_mixture_meV_per_atom": 56}, "structure": {"cell": {"a": 4.147, "c": 10.38}, "sites": [["Y", "2g", 0, 0.5, 0.2462], ["Ir", "1a", 0, 0, 0], ["Ir", "2g", 0, 0.5, 0.6363], ["Pt", "1b", 0.5, 0.5, 0], ["Al", "1c", 0.5, 0.5, 0.5], ["Al", "1d", 0, 0, 0.5], ["Al", "2g", 0, 0.5, 0.8728]], "relaxed_in": "r²SCAN", "before_relaxation": {"source": "a calculated one from the Alexandria database", "space_group": "P-4m2", "cell": {"a": 4.171, "c": 10.444}, "sites": [["Y", "2g", 0, 0.5, 0.2473], ["Ir", "1a", 0, 0, 0], ["Ir", "2g", 0, 0.5, 0.6367], ["Pt", "1b", 0.5, 0.5, 0], ["Al", "1c", 0.5, 0.5, 0.5], ["Al", "1d", 0, 0, 0.5], ["Al", "2g", 0, 0.5, 0.872]]}}, "notes_on_the_results": {"notes": ["No lower state came from starting with parallel or opposed spins."]}, "run_times": {"relaxation_and_ground_state": ["The learned potential PET-MAD, first guess at the structure, which DFT may not use (10 atoms): 12 s on 4 vCPUs (AMD EPYC).", "Our DFT code, r²SCAN single point, 8 runs (10 atoms): from 9 s (216 k-points, light settings) to 30 s (196 k-points, spin-polarised, light settings) on 4 vCPUs (AMD EPYC), summing to 2.2 min.", "Our DFT code, r²SCAN single point, 4 runs (20 atoms, spin-polarised, light settings): from 16 s (98 k-points) to 26 s (108 k-points) on 16 vCPUs (AMD EPYC), summing to 80 s.", "Our DFT code, r²SCAN relaxation (10 atoms, 256 k-points, 6 steps): 10 s on 16 vCPUs (AMD EPYC).", "Our DFT code, r²SCAN single point with band energies (10 atoms, 256 k-points, bands at 126 k-points): 12 s on 16 vCPUs (AMD EPYC).", "Our DFT code, r²SCAN single point with density of states (10 atoms, 147 k-points, 1,176-point k-mesh for the density of states): 18 s on 4 vCPUs (AMD EPYC).", "Our DFT code, r²SCAN+SOC single point with density of states (10 atoms, 147 k-points, 1,176-point k-mesh for the density of states): 27 s on 16 vCPUs (AMD EPYC).", "Together these used 45 vCPU-minutes."]}}